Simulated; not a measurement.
{"formula": "Cu3(AsO4)2", "space_group": "P-1", "property": "vacancy", "of": {"defect": "O vacancy", "site": ["O", "2i", 0.1426, 0.6635, 0.6392], "charge": 0}, "method": {"name": "r²SCAN supercell, relaxed in a fixed cell", "program": "dft", "known_error": "In 25 pure metals the vacancy's energy was 0.3 eV from the measured one on average and up to 1.1 eV off, and O's in twelve oxides 0.8 eV and up to 1.9; no alloy or metallic compound was checked, and of magnetic compounds only two oxides, whose O vacancies were 0.3 and 0.9 eV too high."}, "notes": ["It is in an antiferromagnetic supercell of 104 atoms that repeats every 11.0 Å.", "In the compound the chemical potential of O is at most its element's, and wherever it is lower, the vacancy costs less by as much.", "Only the neutral defect was calculated, though in a crystal with a gap a charged one may cost less.", "An element's sites are numbered in the order in which the structure lists them.", "The remaining notes are on the crystal's structure and ground state.", "r²SCAN can choose the wrong magnetic order, or give one to a crystal that really has none."], "caution": "The crystal's structure or ground state is in some doubt; see the notes after the results.", "values": {"formation_energy_with_its_atom_put_in_its_element_eV": 1.99, "the_same_with_no_atom_moved_eV": 2.64, "element_as": "O₂ molecules", "change_of_net_moment_muB": 0.0}, "structure": {"cell": {"a": 5.038, "b": 5.499, "c": 6.344, "alpha": 71.34, "beta": 86.68, "gamma": 68.29}, "sites": [["Cu", "1a", 0, 0, 0], ["Cu", "2i", 0.2623, 0.1997, 0.3288], ["As", "2i", 0.3616, 0.346, 0.7825], ["O", "2i", 0.1426, 0.6635, 0.6392], ["O", "2i", 0.2157, 0.2127, 0.0236], ["O", "2i", 0.315, 0.6551, 0.1607], ["O", "2i", 0.3789, 0.1232, 0.6379]], "relaxed_in": "r²SCAN", "starting_structure": "a calculated one from the Materials Project"}, "ground_state": {"method": "r²SCAN", "program": "dft", "energy_above_hull_meV_per_atom": 0, "magnetic_order": "antiferromagnetic"}, "notes_on_the_results": {"notes": ["Of the sites that DFT relaxed, the cheapest is O1.", "Relaxing moves the nearest atoms: 1 As by 0.24 Å inwards; 1 Cu by 0.43 Å outwards. The distances that shorten by 0.4 Å or more, to under 3.6 Å, are 1 Cu–O from 2.50 to 2.03 Å, 1 As–Cu from 3.54 to 3.05 Å and 1 Cu–O from 3.38 to 2.89 Å.", "The crystal's gap in r²SCAN is 1.43 eV, and the vacancy leaves 1.0 electrons in it, about 0.3 eV above the valence band, and 1.0 empty states in it, about 1.1 eV above the valence band. Further filled levels lie up to about 0.2 eV above the valence band.", "A learned potential (PET-OMat) gave DFT its first guesses, and found no other low minimum by pushing the atoms around this vacancy. From the undistorted crystal, DFT reached the same energy. Also relaxed: O3, 0.43 eV higher (its largest move is Cu's 0.21 Å); O2, 0.89 eV higher (its largest move is As's 0.29 Å and its shortest new contact is As–Cu at 2.60 Å); O4, 1.01 eV higher (its largest move is Cu's 0.37 Å and its highest filled level lies about 0.3 eV above the valence band).", "The remaining notes are on the crystal's structure and ground state.", "Without a U, the gap in r²SCAN of a compound with moments on an open d shell can be several times too narrow."]}, "run_times": {"this_property": ["The learned potential PET-OMat, relaxations of a supercell with a vacancy (103 atoms, 4 defect positions): 2.9 min on 16 vCPUs (AMD EPYC).", "r²SCAN relaxation in a fixed cell, 7 runs (8 k-points, spin-polarised): from 2.3 min (103 atoms, 8 steps) to 4.4 min (103 atoms, 10 steps) on 16 vCPUs, summing to 19 min.", "r²SCAN single point, 6 runs (spin-polarised): from 40 s (26 atoms, 72 k-points) to 6.8 min (103 atoms, 8 k-points) on 4 vCPUs (Intel Xeon), summing to 19 min.", "r²SCAN single point (103 atoms, 18 k-points, spin-polarised): 2.8 min on 16 vCPUs (AMD EPYC).", "Together these used 7.9 vCPU-hours.", "Its runs, timed or not, include those on the perfect crystal, but not any shared ones behind its element's energy."]}}